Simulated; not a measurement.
{"formula": "Na2Al2Si3O10", "space_group": "C2", "property": "band gap under pressure", "method": {"name": "r²SCAN, from cells of slightly less and more volume with the shape and atoms relaxed, at 0 K", "program": "dft", "known_error": "In our tests of r²SCAN on nine mostly stiff crystals without moments, the gap's dE/d ln V was on average 1.0 eV from the measured one and its dE/dP 7 meV per GPa, though a soft crystal's error per GPa can be many times that."}, "notes": ["The remaining notes are on the crystal's structure and ground state.", "The gap in r²SCAN is typically 20 to 30% too narrow, by our tests."], "caution": "The crystal's structure or ground state is in some doubt; see the notes after the results.", "values": {"gap_slope_with_pressure_meV_per_GPa": 82.2, "gap_slope_with_log_volume_eV": -3.57, "least_direct_gap_slope_with_log_volume_eV": -3.57, "hydrostatic_bulk_modulus_GPa": 43.4}, "structure": {"cell": {"a": 15.98, "b": 6.397, "c": 11.483, "beta": 133.7}, "sites": [["Na", "4c", 0.1178, 0, 0.3588], ["Na", "4c", 0.2486, 0.2854, 0.8609], ["Al", "4c", 0.0987, 0.5161, 0.2221], ["Al", "4c", 0.1312, 0.763, 0.7177], ["Si", "2a", 0, 0.9003, 0], ["Si", "2b", 0, 0.1468, 0.5], ["Si", "4c", 0.0943, 0.5193, 0.4637], ["Si", "4c", 0.1264, 0.2734, 0.0223], ["O", "4c", -0.0058, 0.7119, 0.6455], ["O", "4c", 0.0313, 0.2878, 0.4148], ["O", "4c", 0.0449, 0.4479, 0.8873], ["O", "4c", 0.0603, 1.0421, 0.9553], ["O", "4c", 0.1008, 0.7662, 0.1597], ["O", "4c", 0.1146, 1.0166, 0.645], ["O", "4c", 0.1537, 0.3272, 0.1829], ["O", "4c", 0.1585, 0.5529, 0.6486], ["O", "4c", 0.1777, 0.5093, 0.4298], ["O", "4c", 0.249, 0.2538, 0.0709]], "relaxed_in": "r²SCAN", "starting_structure": "a calculated one from the Materials Project"}, "ground_state": {"method": "r²SCAN", "program": "dft", "energy_above_hull_meV_per_atom": 45, "band_gap_eV": 5.34, "magnetic_order": "none"}, "notes_on_the_results": {"notes": ["With 2% less and more volume (steps of 0.02 in ln V), and the shape and atoms relaxed, the pressure changes by +0.96 and −0.78 GPa, which is a bulk modulus of 43.4 GPa. Each 1% of volume changes a by 0.41%, b by 0.23% and c by 0.38%, and the angles too.", "The r²SCAN gap changes by +74 meV when squeezed and by −69 meV when stretched, so dE/d ln V is −3.57 eV and dE/dP is 82.2 meV per GPa.", "The gap stays direct, so the least direct gap has nearly the same slope.", "The remaining notes are on the crystal's structure and ground state.", "Learned potentials relaxed some other structures of this formula and put them higher, and DFT didn't calculate them, so one may still be lower."]}, "run_times": {"this_property": ["r²SCAN relaxation in a fixed cell, 9 runs (34 atoms, 96 k-points): from 21 s (3 steps) to 66 s (5 steps) on 16 vCPUs (AMD EPYC), summing to 7.0 min.", "r²SCAN single point with band energies, 3 runs (34 atoms, 24 k-points, bands at 49 k-points): 21 to 24 s each on 16 vCPUs (AMD EPYC), summing to 66 s.", "Together these used 2.2 vCPU-hours."]}}